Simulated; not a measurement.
{"formula": "Ba5PtSe4", "space_group": "I4/mmm", "property": "electric field gradients and quadrupole couplings", "method": {"name": "r²SCAN+rVV10", "program": "dft", "known_error": "In our tests on 74 crystals, 83 quadrupole couplings of various elements lay typically 10% from the measured ones, and within 25% four times in five, though small ones can be far off."}, "notes": ["The gradients are for atoms at rest. Vzz is the tensor's principal value of largest size. A coupling is the size of eQVzz/h, for the isotope's tabulated quadrupole moment Q (Stone, IAEA, INDC(NDS)-0833, 2021). A site's number counts its element's sites in the structure's order.", "Spin–orbit coupling is left out, which can move the gradients at and beside Pt. In our tests it moved some heavy elements' by next to nothing, and Bi's in Bi₂Se₃ by over half.", "The remaining notes are on the crystal's structure and ground state.", "The gap in r²SCAN+rVV10 is typically 20 to 30% too narrow, by our tests.", "With spin–orbit coupling a gap in r²SCAN+rVV10 is usually too narrow, so it needn't be nearer the real one than the gap without."], "structure": {"cell": {"a": 4.64, "c": 32.767}, "sites": [["Ba", "2a", 0, 0, 0], ["Ba", "4e", 0, 0, 0.1997], ["Ba", "4e", 0, 0, 0.4022], ["Pt", "2b", 0, 0, 0.5], ["Se", "4e", 0, 0, 0.0994], ["Se", "4e", 0, 0, 0.3009]], "relaxed_in": "r²SCAN+rVV10", "starting_structure": "a calculated one from the Alexandria database"}, "values": {"sites": {"Ba1": {"Vzz_1e21_V_per_m2": -9.54, "asymmetry": 0.0, "Vzz_axis": "along c (towards a neighbouring Se)", "isotope": "137Ba", "quadrupole_coupling_size_MHz": 54.5, "highest_NQR_line_MHz": 27.2}, "Ba2": {"Vzz_1e21_V_per_m2": 0.98, "asymmetry": 0.0, "Vzz_axis": "along c (towards a neighbouring Se)", "isotope": "137Ba", "quadrupole_coupling_size_MHz": 5.59, "highest_NQR_line_MHz": 2.8}, "Ba3": {"Vzz_1e21_V_per_m2": 4.5, "asymmetry": 0.0, "Vzz_axis": "along c (along its bonds to Pt and Se)", "isotope": "137Ba", "quadrupole_coupling_size_MHz": 25.7, "highest_NQR_line_MHz": 12.8}, "Pt": {"Vzz_1e21_V_per_m2": null}, "Se1": {"Vzz_1e21_V_per_m2": 0.148, "asymmetry": 0.0}, "Se2": {"Vzz_1e21_V_per_m2": 1.21, "asymmetry": 0.0}}}, "ground_state": {"method": "r²SCAN+rVV10", "program": "dft", "energy_above_hull_meV_per_atom": 42, "magnetic_order": "none"}, "notes_on_the_results": {"notes": ["In 10²¹ V/m², Vzz comes out as −0.15 (asymmetry 0.00) at Pt. That isn't given as a value, since it's what is left of large parts that cancel, on which our codes have disagreed."]}, "run_times": {"this_property": ["r²SCAN+rVV10 single point with electric field gradients (10 atoms, 128 k-points): 24 s on 4 vCPUs (AMD EPYC)."]}}